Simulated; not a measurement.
{"formula": "Ag4InF8", "space_group": "R-3m", "property": "band gap", "method": {"name": "HSE06, without phonons or spin–orbit coupling", "program": "The DFT code, with its own PAW data", "known_error": "We have no test on such magnets, and in our tests on 44 magnetic insulators of 3d metals HSE06 missed the measured gap by 0.7 eV on average."}, "notes": ["HSE06 with spin–orbit coupling isn't set up here for magnets.", "Spin–orbit coupling, which is left out, may change this gap.", "The remaining notes are on the crystal's structure and ground state.", "Without a U, r²SCAN can turn an insulating oxide or halide with moments into a metal.", "r²SCAN can give a metal moments that are too large, or that the real one lacks, and can choose the wrong order."], "caution": "The crystal's structure or ground state is in some doubt; see the notes after the results.", "structure": {"cell": {"a": 6.762, "c": 16.941}, "sites": [["Ag", "3a", 0, 0, 0], ["Ag", "9e", 0.5, 0, 0], ["In", "3b", 0, 0, 0.5], ["F", "6c", 0, 0, 0.2765], ["F", "18h", 0.1447, 0.8553, 0.5737]], "relaxed_in": "r²SCAN", "starting_structure": "a calculated one from the Alexandria database"}, "values": {"band_gap_eV": 0.11, "gap_type": null, "least_direct_gap_eV": null, "band_gap_with_spin_orbit_eV": null, "sizes_of_the_largest_moments_within_atomic_spheres_μB": {"Ag": 0.23, "F": 0.12}}, "ground_state": {"method": "r²SCAN", "program": "dft", "energy_above_hull_meV_per_atom": 127, "band_gap_eV": 0.0, "magnetic_order": "ferromagnetic", "kind_of_order_is_decided_in_this_method": false}, "notes_on_the_results": {"notes": ["By itself the majority spin has a gap of 2.95 eV, and the minority spin one of 0.11.", "The band edges were sought over the whole zone, but the least direct gap wasn't.", "HSE06's state is the lowest that the DFT code found in a search among other orbitals, spin states and valences, in the ground state's cell and magnetic order.", "It lies 1.6 meV per atom below the state that HSE06 reaches without a search, which has no gap.", "So the result hangs on a very small difference in energy.", "Its orbitals appear to be complex ones, which carry currents even without spin–orbit coupling, since the DFT code gave up the symmetry between k and −k for them.", "Exact exchange can favour those in a structure that is held symmetric, whereas a distortion might favour real orbitals, with another gap.", "The search can miss a lower state, and doesn't try orders of the charges or orbitals that need a larger cell.", "The gap is from a k-mesh of 64 points, and is 5% narrower on one of 216.", "The remaining notes are on the crystal's structure and ground state.", "The magnetic order is undecided, since the lowest states are too close to rank with confidence.", "The ground state's Fermi level lies about 0.2 eV below a gap of about 1.0 eV, with 1 hole between them for every 13 atoms."]}, "run_times": {"this_property": ["HSE06 single point (13 atoms, 4×4×4 k-mesh, spin-polarised): 36 s on 16 vCPUs (Intel Xeon).", "HSE06 search for a lower state of the electrons (13 atoms, 4×4×4 k-mesh, spin-polarised): 8.5 min on 16 vCPUs (Intel Xeon).", "HSE06 single point with a search for the band edges (13 atoms, 4×4×4 k-mesh, spin-polarised): 4.4 min on 16 vCPUs (Intel Xeon).", "HSE06 single point with a search for the band edges, on a denser k-mesh (13 atoms, 6×6×6 k-mesh, spin-polarised): 6.8 min on 16 vCPUs (Intel Xeon).", "Together these used 5.4 vCPU-hours."]}}